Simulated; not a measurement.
{"series": "Loss of an alkene from OtBu in Ta(OtBu)3Z (Z doubly bound), in the gas", "what_changes": "the ligand Z, which stays", "about": "These values are gathered from the members' own records, and the series may have further members that aren't given here. A pair of members is compared in the methods that have both. The methods disagree on it if two put it in opposite orders, each by more than any stated margin, and it's otherwise too close to tell if one is within that margin. Signs are counted likewise. A percentage is null where the mean size is within the margin. Agreement between methods doesn't show that they're right.", "quantities": [{"quantity": "the reaction's enthalpy at 298 K, in kJ/mol", "methods_and_checks": ["Single points, in Gaussian bases, on PBE0-D3(BJ) structures, with shared vibrational and spin–orbit terms. CCSD(T) is in a triple-zeta basis, with MP2's correction to quadruple zeta. A member may never have been made. The check that follows covers only the members that are marked as within it. On 16 measured enthalpies of reductive elimination (of H2, CH4, SiH4 or a halogen, mostly from groups 13 and 14), ωB97M-V is off by a mean of 11 kJ/mol (3.7%), and passes the marks that were set beforehand."], "members": [{"member": "Ta(NEt)(OtBu)3 (Z = NEt, ethylimido)", "ωB97M-V": 77.0, "PBE0-D3(BJ)": 81.0, "r²SCAN-D4": 77.8, "ωB97M(2)": 82.3}, {"member": "Ta(NtBu)(OtBu)3 (Z = NtBu, tert-butylimido)", "ωB97M-V": 78.2, "PBE0-D3(BJ)": 81.9, "r²SCAN-D4": 78.0, "ωB97M(2)": 82.6}], "agreement": {"margin": 4.0, "all methods": {"on_each_member's_sign": {"agree": 2, "disagree": 0}, "on_each_pair's_order": {"agree": 0, "disagree": 0, "too_close_to_tell": 1}}, "PBE0-D3(BJ) against ωB97M-V": {"on_each_member's_sign": {"agree": 2, "disagree": 0}, "on_each_pair's_order": {"agree": 0, "disagree": 0, "too_close_to_tell": 1}, "mean_difference": 3.85, "mean_absolute_difference_as_percent_of_the_mean_size": 5.0, "mean_absolute_difference_in_changes_between_members_as_percent_of_their_mean_size": null}, "r²SCAN-D4 against ωB97M-V": {"on_each_member's_sign": {"agree": 2, "disagree": 0}, "on_each_pair's_order": {"agree": 0, "disagree": 0, "too_close_to_tell": 1}, "mean_difference": 0.3, "mean_absolute_difference_as_percent_of_the_mean_size": 0.6, "mean_absolute_difference_in_changes_between_members_as_percent_of_their_mean_size": null}, "ωB97M(2) against ωB97M-V": {"on_each_member's_sign": {"agree": 2, "disagree": 0}, "on_each_pair's_order": {"agree": 0, "disagree": 0, "too_close_to_tell": 1}, "mean_difference": 4.85, "mean_absolute_difference_as_percent_of_the_mean_size": 6.2, "mean_absolute_difference_in_changes_between_members_as_percent_of_their_mean_size": null}}}, {"quantity": "the saddle point's enthalpy over the separate reactants at 298 K, in kJ/mol", "methods_and_checks": ["Single points, in Gaussian bases, on PBE0-D3(BJ) structures, with shared vibrational and spin–orbit terms. CCSD(T) is in a triple-zeta basis, with MP2's correction to quadruple zeta. A member may never have been made. The check that follows covers only the members that are marked as within it. A check on 9 measured activation energies (of β-hydride elimination from alkyls of B, Al and Ga, and of the decay of SiH4, Si2H6 and GeH4) missed its marks, as only 5 gave a saddle in PBE0. With ωB97M-V added for such saddles, 9 of the same cases give one, and ωB97M-V is off by a mean of 10 kJ/mol (6.3%), and most on Si2H6, whose saddle lies under its products. Its changes between like molecules are 83% off, and too few are clear for a verdict."], "members": [{"member": "Ta(NEt)(OtBu)3 (Z = NEt, ethylimido)", "ωB97M-V": 236.7, "PBE0-D3(BJ)": 229.5, "r²SCAN-D4": 212.7, "ωB97M(2)": 239.5}, {"member": "Ta(NtBu)(OtBu)3 (Z = NtBu, tert-butylimido)", "ωB97M-V": 239.5, "PBE0-D3(BJ)": 231.0, "r²SCAN-D4": 213.3, "ωB97M(2)": 241.5}], "agreement": {"margin": 4.0, "all methods": {"on_each_member's_sign": {"agree": 2, "disagree": 0}, "on_each_pair's_order": {"agree": 0, "disagree": 0, "too_close_to_tell": 1}}, "PBE0-D3(BJ) against ωB97M-V": {"on_each_member's_sign": {"agree": 2, "disagree": 0}, "on_each_pair's_order": {"agree": 0, "disagree": 0, "too_close_to_tell": 1}, "mean_difference": -7.85, "mean_absolute_difference_as_percent_of_the_mean_size": 3.3, "mean_absolute_difference_in_changes_between_members_as_percent_of_their_mean_size": null}, "r²SCAN-D4 against ωB97M-V": {"on_each_member's_sign": {"agree": 2, "disagree": 0}, "on_each_pair's_order": {"agree": 0, "disagree": 0, "too_close_to_tell": 1}, "mean_difference": -25.1, "mean_absolute_difference_as_percent_of_the_mean_size": 10.5, "mean_absolute_difference_in_changes_between_members_as_percent_of_their_mean_size": null}, "ωB97M(2) against ωB97M-V": {"on_each_member's_sign": {"agree": 2, "disagree": 0}, "on_each_pair's_order": {"agree": 0, "disagree": 0, "too_close_to_tell": 1}, "mean_difference": 2.4, "mean_absolute_difference_as_percent_of_the_mean_size": 1.0, "mean_absolute_difference_in_changes_between_members_as_percent_of_their_mean_size": null}}}]}